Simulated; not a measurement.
{"formula": "MnPd3O8", "space_group": "R-3m", "property": "effective masses", "method": {"name": "r²SCAN without spin–orbit coupling or phonons, as the bare bands' conductivity masses, averaged over each edge's carriers at 300 K", "program": "The DFT code and BoltzTraP2 26.3.1", "known_error": "We have no test on magnets or on bands as narrow as its holes', whose masses depend strongly on the functional, and whose real carriers often hop as small polarons."}, "notes": ["A carrier's mass is the harmonic mean over directions.", "The distance to the next band is the least at one k-point, among the states within 0.1 eV of the edge.", "The moments are held in their order, which a real crystal may have lost at 300 K. Another order, even of nearly the same energy, can halve or double a heavy mass.", "The remaining notes are on the crystal's structure and ground state.", "r²SCAN can choose the wrong magnetic order, or give one to a crystal that really has none."], "caution": "Some of these results are doubtful; see the notes after them.", "structure": {"cell": {"a": 6.061, "c": 14.107}, "sites": [["Mn", "3a", 0, 0, 0], ["Pd", "9d", 0.5, 0, 0.5], ["O", "6c", 0, 0, 0.2365], ["O", "18h", 0.1422, 0.8578, 0.0836]], "relaxed_in": "r²SCAN", "starting_structure": "a calculated one, made by putting other elements into a structure from the Materials Project or the Crystallography Open Database and relaxing it with the learned potential PET-OMat"}, "values": {"electron_mass_mₑ": 1.5, "electron_masses_by_direction_mₑ": {"in the ab plane": 1.7, "along c": 1.2}, "electron_density_of_states_mass_mₑ": 4.3, "effective_density_of_conduction_states_at_300_K_per_cm3": 2.3e+20, "distance_to_the_next_conduction_band_of_its_spin_eV": 0.0, "hole_mass_mₑ": 12, "hole_masses_by_direction_mₑ": {"in the ab plane": 10, "along c": 18}, "hole_density_of_states_mass_mₑ": 14, "effective_density_of_valence_states_at_300_K_per_cm3": 1.4e+21, "distance_to_the_next_valence_band_of_its_spin_eV": 0.0}, "ground_state": {"method": "r²SCAN", "program": "dft", "energy_above_hull_meV_per_atom": 45, "magnetic_order": "antiferromagnetic"}, "notes_on_the_results": {"notes": ["The gap of these bands, 1.81 eV, is well under HSE06's, 3.11, but HSE06 can overstate the gaps of such compounds, so either may be the nearer.", "The magnetic cell is twice as large as the crystal's primitive cell. That folds the bands, so the next band can be the same one, brought from another wavevector.", "The remaining notes are on the crystal's structure and ground state.", "Without a U, the gap in r²SCAN of a compound with moments on an open d shell can be several times too narrow."]}, "run_times": {"this_property": ["r²SCAN single point with band energies, 7 runs (24 atoms, 200 k-points, spin-polarised): from 16 s (bands at 2 k-points) to 83 s (bands at 320 k-points) on 16 vCPUs (AMD EPYC), summing to 6.0 min.", "BoltzTraP2, band interpolation and Boltzmann transport (24 atoms, 28 bands, 551 irreducible k-points): 30 s on 4 vCPUs (AMD EPYC).", "Together these used 97 vCPU-minutes."]}}